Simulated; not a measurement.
{"formula": "AgInTe2", "space_group": "P-4m2", "property": "orbital make-up of the electronic states", "method": {"name": "r²SCAN+rVV10, with Löwdin's projections of the states", "program": "our DFT code", "known_error": "In our tests on 61 crystals, our DFT code and VASP agreed within 0.05 eV on a centre and 1 point on a share nine times in ten, but another choice of orbitals often changes a share by 10 to 60% of itself, and typically moves a centre by 0.1 eV, or by 0.3 for an early metal's d and 0.7 for a metal's p."}, "notes": ["Our DFT code projects the states on free atoms' orbitals, made orthogonal by Löwdin's method, and our own script averages over energy, so counts and shares are approximate.", "A shell's centre is the mean energy of the middle 80% of its filled states, over all its element's atoms, and its marks are the means around their 10% and 90% points. Its count includes its share of the bonds, so a formally empty shell has one too.", "Energies are from the valence-band top, and states are counted down to −12 eV, or −17 for In 5s, In 5p, Te 5s and Te 5p. A shell may have gaps between its marks, so its centre is a mean and needn't be a level. Weight in a distant band can pull a mark far out, and the centre too.", "The shares of the highest filled and the lowest empty state are means over any states that are degenerate with them. Those within 0.3 eV can differ, since a flatter band nearby can outweigh that state.", "The rest of the states lies in shells that aren't named, such as most elements' outer s, or in no orbital, as between the atoms. Most metals' empty p shells aren't projected on, so their neighbours' counts and shares take in part of that weight.", "These states are calculated without spin–orbit coupling, which would split In 5p and Te 5p, and could mix or swap the make-up of the band edges.", "The remaining notes are on the crystal's structure and ground state.", "The ground state's two gaps alone don't show whether spin–orbit coupling has inverted the bands.", "r²SCAN+rVV10 puts Cu's and Ag's filled d levels too high, so such a compound's gap is typically 0.6 to 1.1 eV too narrow, and can close.", "With spin–orbit coupling a gap in r²SCAN+rVV10 is usually too narrow, unless the bands are inverted, so it needn't be nearer the real one than the gap without."], "caution": "Some of these results are doubtful; see the notes after them.", "values": {"filled_shells": {"Ag 4d": {"electrons_per_atom": 9.9, "centre_eV": -3.96, "lower_mark_eV": -4.6, "upper_mark_eV": -2.2}, "In 5s": {"electrons_per_atom": 1.1, "centre_eV": -6.28, "lower_mark_eV": -11.5, "upper_mark_eV": -3.6}, "In 5p": {"electrons_per_atom": 1.7, "centre_eV": null, "lower_mark_eV": null, "upper_mark_eV": -1.8}, "Te 5s": {"electrons_per_atom": 1.7, "centre_eV": -11.33, "lower_mark_eV": -11.9, "upper_mark_eV": -8.1}, "Te 5p": {"electrons_per_atom": 4.5, "centre_eV": -2.73, "lower_mark_eV": -5.2, "upper_mark_eV": -0.8}}, "shares_within_0.3_eV_of_the_valence_band_top_percent": {"Te 5p": 79, "Ag 4d": 17, "In 5p": 1, "the rest": 2}, "shares_within_0.3_eV_of_the_conduction_band_bottom_percent": {"In 5s": 35, "Te 5p": 29, "Te 5s": 17, "Ag 4d": 3, "In 5p": 1, "the rest": 16}, "shares_of_the_highest_filled_state_percent": {"Te 5p": 82, "Ag 4d": 17, "the rest": 2}, "shares_of_the_lowest_empty_state_percent": {"In 5s": 38, "Te 5s": 21, "Te 5p": 20, "Ag 4d": 2, "the rest": 19}}, "structure": {"cell": {"a": 4.518, "c": 6.544}, "sites": [["Ag", "1a", 0, 0, 0], ["In", "1c", 0.5, 0.5, 0.5], ["Te", "2g", 0, 0.5, 0.2431]], "relaxed_in": "r²SCAN+rVV10", "starting_structure": "a calculated one from the Alexandria database"}, "ground_state": {"method": "r²SCAN+rVV10", "program": "our DFT code", "energy_above_hull_meV_per_atom": 10, "magnetic_order": "none"}, "notes_on_the_results": {"notes": ["Part of In 5p lies far down, among the s bands, which pull its lower mark down to −11.3 eV, and can pull its centre too, which comes out at −4.68 eV, so neither is given as a value.", "At the conduction-band bottom the band is so light that few k-points lie near it, so the shares within 0.3 eV of it may be off by 10 points.", "The remaining notes are on the crystal's structure and ground state.", "The crystal lies 10 meV per atom above another structure of this formula, a measured one (COD 1509412) in space group I-42d."]}, "run_times": {"this_property": ["Our DFT code, r²SCAN+rVV10 single point with density of states (4 atoms, 245 k-points, 1,296-point k-mesh for the density of states): 24 s on 4 vCPUs (AMD EPYC)."]}}